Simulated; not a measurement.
{"formula": "NiBr2", "space_group": "R-3m", "property": "phonon spectrum", "method": {"name": "harmonic phonons by finite displacements in r²SCAN+U+rVV10", "program": "The DFT code for the forces and phonopy 4.13 for the interpolation, with our own scripts for the force constants and sums", "known_error": "In our tests of r²SCAN on magnetic insulators, mostly with a U, the highest optical frequency at Γ, without any longitudinal shift, was typically 1% from the measured one and at worst 35% (17 crystals), and the entropy, which lacks the spins' part, up to 22% too low (4)."}, "notes": ["The force constants are from frozen waves at 8 distinct wavevectors, on a superlattice that is at least 14 Å across.", "The LO–TO splitting is from Born charges and ε∞ found by perturbation theory with PBEsol+U, on the crystal as relaxed in PBEsol+U, with a U of 6.2 eV on Ni, so the longitudinal modes and the highest frequency are less sure than the rest.", "The optical frequencies at Γ are without the shift of the longitudinal modes.", "The sums over the modes are given whether or not the crystal survives to each temperature, and leave out anharmonicity, thermal expansion and the spins' part.", "An instability between the calculated wavevectors could be missed, as could a weak one to a uniform strain.", "The Debye temperature is that of a Debye spectrum with the same mean frequency, and can lie far from the usual one, which rests on the sound waves.", "The dispersion's lines are in the reciprocal axes of the conventional cell, and run from Γ up to the wave that doubles the primitive cell. A point with * is interpolated, which is least sure for the lowest branches, and can make a real mode imaginary. At ζ = 0 the longitudinal modes have their shift for that direction.", "Wavevectors q are in the reciprocal axes of the conventional cell.", "The remaining notes are on the crystal's structure and ground state.", "In our tests on five chlorides and bromides, the gap in r²SCAN with a U was up to 1.5 eV too narrow.", "r²SCAN+U+rVV10 can choose the wrong magnetic order, or give one to a crystal that really has none."], "values": {"has_imaginary_modes": false, "highest_frequency_cm-1": 237, "optical_frequencies_at_gamma_cm-1": [106, 106, 171, 178, 178, 227], "highest_longitudinal_frequency_at_gamma_cm-1": 234, "frequencies_at_zone_boundary_cm-1": {"q = (0, 0, 3/2)": [20, 20, 43, 104, 104, 164, 178, 178, 237], "q = (0, 1/2, 1)": [93, 98, 103, 115, 144, 171, 178, 181, 224], "q = (1/2, 0, 1/2)": [96, 98, 107, 123, 140, 169, 177, 181, 219]}, "dispersion_cm-1": {"(ζ, 0, 0)": {"ζ = 0": [0, 0, 0, 106, 106, 171, 178, 217, 227], "ζ = 3/8*": [79, 84, 112, 123, 145, 164, 177, 180, 223], "ζ = 3/4": [52, 65, 97, 111, 141, 162, 177, 196, 213], "ζ = 9/8*": [36, 37, 57, 107, 118, 164, 177, 196, 226], "ζ = 3/2": [93, 98, 103, 115, 144, 171, 178, 181, 224]}, "(ζ, ζ, 0)": {"ζ = 0": [0, 0, 0, 106, 106, 171, 178, 217, 227], "ζ = 1/6*": [57, 76, 106, 121, 136, 162, 177, 195, 217], "ζ = 1/4": [88, 109, 123, 129, 135, 162, 176, 190, 209], "ζ = 1/3*": [100, 119, 119, 138, 140, 160, 171, 198, 199], "ζ = 1/2": [93, 98, 103, 115, 144, 171, 178, 181, 224]}, "(0, 0, ζ)": {"ζ = 0": [0, 0, 0, 106, 106, 171, 178, 178, 234], "ζ = 3/8*": [8, 8, 16, 105, 105, 170, 178, 178, 235], "ζ = 3/4*": [14, 14, 30, 105, 105, 168, 178, 178, 236], "ζ = 9/8*": [19, 19, 40, 104, 104, 165, 178, 178, 237], "ζ = 3/2": [20, 20, 43, 104, 104, 164, 178, 178, 237]}}, "density_of_states": {"bin_width_cm-1": 20, "percent_of_modes": [0, 2, 4, 5, 9, 18, 11, 5, 22, 9, 10, 3]}, "mean_frequency_cm-1": 140, "mean_frequency_by_element_cm-1": {"Ni": 165, "Br": 128}, "debye_temperature_of_the_mean_frequency_K": 269, "widest_gap_cm-1": 11, "branch_groups": [{"branches": 5, "range_cm-1": [0, 149], "kinetic_energy_percent": {"Br": 82, "Ni": 18}}, {"branches": 4, "range_cm-1": [160, 237], "kinetic_energy_percent": {"Ni": 53, "Br": 47}}], "zero_point_energy_meV_per_atom": 26.1, "vibrational_free_energy_meV_per_atom": {"50 K": 25, "100 K": 21, "200 K": -1, "298 K": -35, "600 K": -181, "1000 K": -434}, "vibrational_entropy_J_per_K_mol_atoms": {"50 K": 4.3, "100 K": 13.6, "200 K": 27.9, "298 K": 37.2, "600 K": 54.3, "1000 K": 66.9}, "isochoric_heat_capacity_J_per_K_mol_atoms": {"50 K": 8.7, "100 K": 17.8, "200 K": 22.7, "298 K": 23.9, "600 K": 24.7, "1000 K": 24.8}, "isochoric_specific_heat_at_298_K_J_per_g_K": 0.328, "mean_on_site_force_constant_N_per_m": {"Ni": 104, "Br": 85}, "rms_displacement_along_one_axis_at_298_K_Å": {"Ni": 0.107, "Br": 0.108}, "rms_displacement_along_one_axis_at_0_K_Å": {"Ni": 0.046, "Br": 0.045}, "rms_displacement_by_axis_at_298_K_Å": {"Ni": {"c": 0.125, "perpendicular to c": 0.096}, "Br": {"c": 0.118, "perpendicular to c": 0.103}}}, "measured": ["The measured heat capacity is 25.18 J/(K·mol of atoms), at 303 K, by adiabatic calorimetry (Stuve et al., Bureau of Mines Report of Investigations 8271, 1978).", "The measured standard entropy is 40.81 J/(K·mol of atoms), at 298 K, by adiabatic calorimetry (Stuve et al., Bureau of Mines Report of Investigations 8271, 1978).", "A measured heat capacity is at constant pressure, and so tends to lie above one at constant volume. It also includes any share of the spins and of the conduction electrons.", "A measured entropy includes any share of the spins and of the conduction electrons, and what expansion adds, which a value at a fixed volume leaves out.", "Measured: heat capacity 75.54 J/(mol K) (302.95 K, adiabatic calorimetry).", "Measured: heat capacity 75.4 J/(mol K) (298.15 K).", "Measured: standard entropy 122 J/(mol K).", "Measured: standard entropy 122.4 J/(mol K), or 40.8 J/(K·mol of atoms) (298.15 K)."], "structure": {"cell": {"a": 3.658, "c": 18.377}, "sites": [["Ni", "3a", 0, 0, 0], ["Br", "6c", 0, 0, 0.2554]], "relaxed_in": "r²SCAN+U+rVV10 (U = 2.4 eV on Ni)", "starting_structure": "a measured one from the Crystallography Open Database"}, "ground_state": {"method": "r²SCAN+U+rVV10", "program": "dft", "energy_above_hull_meV_per_atom": 0, "magnetic_order": "antiferromagnetic"}, "notes_on_the_results": {"notes": ["The zone's boundary is listed only where a wave doubles the cell. The softest mode there has 73% of its kinetic energy on Br and 27% on Ni, and moves the atoms mostly perpendicular to c.", "The forces are those of its calculated antiferromagnetic order at 0 K."]}, "run_times": {"this_property": ["r²SCAN+U+rVV10 single point (6 atoms, 128 k-points, spin-polarised): 13 s on 4 vCPUs (AMD EPYC).", "r²SCAN+U+rVV10 single point, 26 runs (spin-polarised): from 7 s (6 atoms, 128 k-points) to 26 s (24 atoms, 32 k-points) on 16 vCPUs (AMD EPYC), summing to 6.6 min.", "PBEsol+U single point (6 atoms, 100 k-points, spin-polarised): 7 s on 4 vCPUs (AMD EPYC).", "PBEsol+U relaxation, 2 runs (6 atoms, spin-polarised): 11 s (256 k-points, 2 steps) and 12 s (100 k-points, 7 steps) on 4 vCPUs (AMD EPYC).", "PBEsol+U single point with band energies, 3 runs (6 atoms, 256 k-points, spin-polarised): from 11 s (bands at 26 k-points) to 13 s (bands at 47 k-points) on 4 vCPUs (AMD EPYC), summing to 36 s.", "PBEsol+U DFPT permittivity and Born charges with their ground state (6 atoms, 121 k-points, further k-points of its own for the field's response, spin-polarised): 17 s on 16 vCPUs (AMD EPYC).", "phonopy, phonon spectrum and thermal properties from given force constants (3 atoms): 2 s on 4 vCPUs (AMD EPYC).", "phonopy, phonon density of states from given force constants (3 atoms): 2 s on 4 vCPUs (AMD EPYC).", "phonopy, phonon dispersion from given force constants (3 atoms): 2 s on 4 vCPUs (AMD EPYC).", "Together these used 1.9 vCPU-hours."]}}